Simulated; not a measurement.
{"formula": "Ca2ScNbO6", "space_group": "C2/m", "property": "orbital make-up of the electronic states", "method": {"name": "r²SCAN, with Löwdin's projections of the states", "program": "our DFT code", "known_error": "In our tests on 61 crystals, our DFT code and VASP agreed within 0.05 eV on a centre and 1 point on a share nine times in ten, but another choice of orbitals often changes a share by 10 to 60% of itself, and typically moves a centre by 0.1 eV, or by 0.3 for an early metal's d and 0.7 for a metal's p."}, "notes": ["Our DFT code projects the states on free atoms' orbitals, made orthogonal by Löwdin's method, and our own script averages over energy, so counts and shares are approximate.", "A shell's centre is the mean energy of the middle 80% of its filled states, over all its element's atoms, and its marks are the means around their 10% and 90% points. Its count includes its share of the bonds, so a formally empty shell has one too.", "What a shell has below the lowest energy that is counted, as in the 2s bands of N, O and F, is left out, so its count can be short.", "Energies are from the valence-band top, and states are counted down to −12 eV. A shell may have gaps between its marks, so its centre is a mean and needn't be a level. Weight in a distant band can pull a mark far out, and the centre too.", "The shares of the highest filled and the lowest empty state are means over any states that are degenerate with them. Those within 0.3 eV can differ, since a flatter band nearby can outweigh that state.", "The rest of the states lies in shells that aren't named, such as most elements' outer s, or in no orbital, as between the atoms. Most metals' empty p shells aren't projected on, so their neighbours' counts and shares take in part of that weight.", "The empty d shell of Ca is projected on for the shares, and not for the counts.", "The d shells of Ca and Sc are wide enough to take in part of the neighbours' states, so their weight in the filled states can be too high.", "The remaining notes are on the crystal's structure and ground state.", "In a wide-gap oxide of Ti, V, Nb, Ta, Mo or W, the gap in r²SCAN is typically 0 to 15% below the measured edge of absorption, by our tests."], "caution": "The crystal's structure or ground state is in some doubt; see the notes after the results.", "structure": {"cell": {"a": 9.614, "b": 5.618, "c": 5.579, "beta": 125.16}, "sites": [["Ca", "4i", 0.2494, 0, 0.7284], ["Sc", "2a", 0, 0, 0], ["Nb", "2d", 0, 0.5, 0.5], ["O", "4i", 0.2585, 0, 0.1526], ["O", "8j", 0.0588, 0.2546, 0.316]], "relaxed_in": "r²SCAN", "starting_structure": "a calculated one from the Alexandria database"}, "values": {"filled_shells": {"Sc 3d": {"electrons_per_atom": 1.2, "centre_eV": -2.37, "lower_mark_eV": -3.8, "upper_mark_eV": -0.8}, "Nb 4d": {"electrons_per_atom": 2.5, "centre_eV": -3.4, "lower_mark_eV": -4.0, "upper_mark_eV": -2.1}, "O 2p": {"electrons_per_atom": 5.1, "centre_eV": -1.75, "lower_mark_eV": -3.6, "upper_mark_eV": -0.3}}, "shares_within_0.3_eV_of_the_valence_band_top_percent": {"O 2p": 95, "Ca 3d": 2, "Sc 3d": 1, "the rest": 2}, "shares_within_0.3_eV_of_the_conduction_band_bottom_percent": {"Nb 4d": 58, "Sc 3d": 24, "O 2p": 10, "Ca 3d": 5, "the rest": 3}, "shares_of_the_highest_filled_state_percent": {"O 2p": 96, "Ca 3d": 3, "the rest": 1}, "shares_of_the_lowest_empty_state_percent": {"Nb 4d": 54, "Sc 3d": 27, "O 2p": 9, "Ca 3d": 7, "the rest": 3}}, "ground_state": {"method": "r²SCAN", "program": "our DFT code", "energy_above_hull_meV_per_atom": 23, "magnetic_order": "none"}, "notes_on_the_results": {"notes": ["The remaining notes are on the crystal's structure and ground state.", "The crystal lies 23 meV per atom above another structure of this formula, one from the Materials Project in space group P2_1/c."]}, "run_times": {"this_property": ["Our DFT code, r²SCAN single point with density of states, 2 runs (10 atoms, 6×6×6 k-mesh, 12×12×12 k-mesh for the density of states): 19 to 21 s each on 16 vCPUs (AMD EPYC).", "Of these, the runs added for the analysis of the shells (methods run: r²SCAN) used 5.6 vCPU-minutes.", "Of these, the runs added for the analysis of the band edges (methods run: r²SCAN) used 5.1 vCPU-minutes.", "A calculation may also rest on runs that weren't added for it."]}}